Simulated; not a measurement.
{"formula": "Cd3Te2Se", "space_group": "Cc", "property": "point defect", "of": {"defect": "interstitial H"}, "method": {"name": "r²SCAN+rVV10 supercell at one k-point, searched from several starting structures in PBEsol, corrected for its size, and set against HSE06's band edges", "program": "VASP 6.6.1, with our DFT code for the band edges and the permittivity, and pydefect 0.10.1 for the correction", "known_error": "Hydrogen's levels were 0.07 eV from measured ones on average in eight semiconductors; formation energies were 0.5 eV off for Schottky and Frenkel pairs, nearly all in halides, and a like calculation of neutral oxygen vacancies was 0.8 eV off."}, "notes": ["Charges from +1 to −1 were calculated, in a supercell of 48 atoms whose images lie 11.9 Å apart. There, at one mean-value k-point, away from Γ, VASP relaxed eleven defect structures with PBEsol, and then, with r²SCAN+rVV10, the best at each charge that the defect held. A relaxation stops, often at its first step in the second functional, once it is predicted to gain under 4 meV more in the first or 8 meV in the second, and that gain is counted. One that runs out of steps may have up to 50 meV left. The size correction (after Kumagai and Oba) uses a static permittivity of 10.4.", "H₂ is taken as no richer than at 1000 K and 1 bar, and all else is at 0 K.", "Only its likeliest places were calculated, so a lower one may have been missed. Only the nearest neighbours are listed, so longer bonds may be left out.", "The remaining notes are on the crystal's structure and ground state.", "Without spin–orbit coupling, a narrow gap in r²SCAN+rVV10 of a compound of Sb, Te, Hg or Tl can be too wide as well as too narrow.", "With spin–orbit coupling a gap in r²SCAN+rVV10 is usually too narrow, so it needn't be nearer the real one than the gap without."], "structure": {"cell": {"a": 7.808, "b": 13.531, "c": 7.801, "beta": 109.37}, "sites": [["Cd", "4a", 0, 0.0756, 0], ["Cd", "4a", 0.0038, 0.2404, 0.5182], ["Cd", "4a", 0.0236, 0.4164, 0.0196], ["Te", "4a", 0.3831, 0.0846, 0.1373], ["Te", "4a", 0.3844, 0.2533, 0.6368], ["Se", "4a", 0.3839, 0.42, 0.138]], "relaxed_in": "r²SCAN+rVV10", "starting_structure": "a calculated one from the Alexandria database"}, "values": {"host_band_gap_eV": 1.47, "stable_charges": [1, -1], "transition_levels": [{"charges": "+1/-1", "above_valence_band_eV": 1.19, "below_conduction_band_eV": 0.28}], "formation_energy_with_fermi_level_at_valence_band_top_eV": {"+1": 0.94, "-1": 3.31}, "formation_energy_with_fermi_level_in_mid_gap_eV": 1.67, "growth_for_these_energies": {"favours_the_defect": "most", "chemical_potentials_from_elements_at_0_K_eV": {"H": -0.71}, "in_equilibrium_with": ["H₂ gas at 1000 K and 1 bar"]}}, "ground_state": {"method": "r²SCAN+rVV10", "program": "our DFT code", "energy_above_hull_meV_per_atom": 7, "magnetic_order": "none"}, "notes_on_the_results": {"notes": ["Aligned by the mean electrostatic potential, HSE06's valence-band top lies 0.23 eV below r²SCAN+rVV10's, and its conduction-band bottom 0.21 eV above r²SCAN+rVV10's, whose gap is 1.03 eV with the supercell's settings. These values leave out spin–orbit coupling, which narrows the ground state's gap by 0.21 eV. Unless it is said below, a deep level stays put while those edges move, so its depth changes by that edge's shift.", "The level (+1/−1) takes more than one electron at once (negative U), and there the charge 0 lies 0.27 eV higher by a hydrogen-like estimate.", "At a charge of +1, it has 1 Se at 1.50 Å, and one Cd atom has moved 0.8 Å away from it. At a charge of −1, it has 2 Cd at 1.90 to 1.96 Å."]}, "run_times": {"this_property": ["Our DFT code, r²SCAN single point, 2 runs (12 atoms): 49 s (3×3×3 k-mesh) and 52 s (108 k-points) on 4 vCPUs.", "Our DFT code, r²SCAN single point with band energies, 2 runs (12 atoms, 3×3×3 k-mesh): 15 s (bands at 5 k-points) and 65 s (bands at 80 k-points) on 4 vCPUs.", "Our DFT code, HSE06 single point (12 atoms, 36 k-points): 3.1 min on 16 vCPUs (AMD EPYC).", "Our DFT code, r²SCAN single point with band energies (12 atoms, 60 k-points, bands at 4 k-points): 60 s on 4 vCPUs (Intel Xeon Platinum 8259CL).", "Our DFT code, r²SCAN DFPT Γ-point phonons, permittivity and Born charges with their ground state (12 atoms, 4×4×4 k-mesh, 6×6×6 k-mesh for the density and further k-points of its own for the field's response): 17 s on one H100 GPU.", "pydefect, finite-size charge corrections, 11 runs: 2 to 3 s each on 4 vCPUs (Intel Xeon), summing to 25 s.", "Its runs, timed or not, include those on the perfect crystal, and any on an element, but not those behind its hull of competing phases."]}}